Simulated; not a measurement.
{"formula": "LiCu2P2", "space_group": "I4/mmm", "property": "Bader charges", "method": {"name": "r²SCAN, with Bader's analysis of the density", "program": "our DFT code", "known_error": "In our tests on over 100 crystals, our DFT code's and VASP's mean charges of an element differed by 0.01 e in the median, and by about 0.3 e at most, in perchlorates, where our DFT code's match a calculation with all the electrons."}, "notes": ["A Bader charge is not an oxidation state: in a salt it's usually smaller, and in an alloy it also counts how the atoms share the space.", "Our own script averages the atoms' charges, and gives any maximum of the density on a bond between two like atoms of a non-metal or metalloid to those atoms.", "Electrons between the atoms, as in an electride, count as an atom's unless the density has a maximum there."], "values": {"mean_charges_e": {"Li": 0.91, "Cu": 0.23, "P": -0.68}, "mean_basin_volumes_Å3": {"Li": 3.9, "Cu": 13.0, "P": 20.4}}, "structure": {"cell": {"a": 3.859, "c": 9.491}, "sites": [["Li", "2a", 0, 0, 0], ["Cu", "4d", 0, 0.5, 0.25], ["P", "4e", 0, 0, 0.3871]], "relaxed_in": "r²SCAN", "starting_structure": "a measured one from the Crystallography Open Database"}, "ground_state": {"method": "r²SCAN", "program": "our DFT code", "energy_above_hull_meV_per_atom": 0, "magnetic_order": "none"}, "run_times": {"this_property": ["Our DFT code, r²SCAN single point with Bader charges (5 atoms, 1,600 k-points): 13 s on 4 vCPUs (AMD EPYC)."]}}